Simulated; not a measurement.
{"formula": "Ti2FeRu2Rh3B2", "space_group": "Pbam", "property": "relaxed structure and formation energy", "method": {"name": "r²SCAN", "program": "dft", "known_error": "On magnetic metals in our tests, it missed measured formation enthalpies by 0.08 eV per atom and volumes by 2% on average. Its competing phases and elements may have used any of our builds. Put on one zero, their energies agreed within 0.13 meV per atom in nine of ten, but about one magnetic run in fifty ended in another state."}, "notes": ["A learned potential took the relaxation's first steps, and DFT finished it. No distortion of lower symmetry was looked for, except any that an order of spins or orbitals brings, so the crystal may be unstable against one.", "The hull is built from a list of measured and predicted phases of these elements, in the same method. Most of those were relaxed by a learned potential and then loosely by DFT, which in a few left the potential's cell as it was.", "In our tests the cohesive energies of 22 transition metals missed by 0.4 eV per atom on average, and a compound carries its elements' errors in proportion.", "The states at the Fermi level are averaged over about 0.1 eV.", "A label such as Rh1 counts that element's sites, in the structure's order.", "Our list of phases has no other structure of this formula, so none was compared.", "The relaxed crystal is itself among the listed phases, one from the Materials Project.", "r²SCAN puts the magnetic metals Cr, Fe and Co too low in energy beside many of their compounds, so one that has been made can seem unstable, most of all where that element is among its competing phases. In our tests, the formation energies of CoSb, Co₂P, Zr₂Co, HfCo₂, FeGe, FeSi and Cr₃Si lay about 0.1 to 0.2 eV per atom above measured ones, but those of Pt's alloys with Cr or Fe (CrPt₃, FePt, FePt₃ and Fe₃Pt) lay about as far below.", "r²SCAN can give a metal moments that are too large, or that the real one lacks, and can choose the wrong order."], "caution": "Some of these results are doubtful; see the notes after them.", "structure": {"cell": {"a": 9.045, "b": 9.213, "c": 2.992}, "sites": [["Ti", "4g", 0.1771, 0.3211, 0], ["Fe", "2a", 0, 0, 0], ["Ru", "4h", 0.0718, 0.7856, 0.5], ["Rh", "2d", 0, 0.5, 0.5], ["Rh", "4h", 0.2145, 0.0709, 0.5], ["B", "4g", 0.1229, 0.6287, 0]], "relaxed_in": "r²SCAN", "before_relaxation": {"source": "a calculated one from the Materials Project", "space_group": "Pbam", "cell": {"a": 9.114, "b": 9.202, "c": 3.002}, "sites": [["Ti", "4g", 0.177, 0.3205, 0], ["Fe", "2a", 0, 0, 0], ["Ru", "4h", 0.0732, 0.788, 0.5], ["Rh", "2d", 0, 0.5, 0.5], ["Rh", "4h", 0.2157, 0.073, 0.5], ["B", "4g", 0.1236, 0.6276, 0]]}}, "values": {"formation_energy_eV_per_atom": -0.625, "energy_above_hull_meV_per_atom": 20, "cohesive_energy_eV_per_atom": 6.16, "band_gap_eV": 0.0, "states_at_fermi_level_per_eV_per_atom": 0.29, "unenhanced_sommerfeld_coefficient_mJ_per_K2_per_mol_of_atoms": 0.68, "density_g_per_cm3": 9.11, "volume_Å3_per_atom": 12.47, "magnetic_order": "ferromagnetic", "kind_of_order_is_decided_in_this_method": false, "net_moment_μB_per_formula_unit": 4.49, "dimensions_of_bonding": 3, "is_polar": false, "nearest_neighbours_Å": {"Ru–B": 2.13, "Rh–B": 2.16, "Ti–B": 2.53, "Fe–Rh": 2.54}, "neighbours": {"Ti": "3 B (1 at 2.53, 1 at 2.75 and 1 at 2.88 Å), 4 Ru (2 at 2.74 and 2 at 2.88 Å), 6 Rh (2 at 2.74, 2 at 2.77 and 2 at 2.91 Å) and 2 Ti at 2.99 Å", "Fe": "4 Rh at 2.54 Å and 4 Ru at 2.56 Å", "Ru": "2 B at 2.13 Å (89° apart), 2 Fe at 2.56 Å, 4 Rh at 2.71 to 2.93 Å, 4 Ti (2 at 2.74 and 2 at 2.88 Å) and 2 Ru at 2.99 Å", "Rh1": "4 B at 2.21 Å, 4 Rh (2 at 2.66 and 2 at 2.99 Å), 2 Ru at 2.71 Å and 4 Ti at 2.74 Å", "Rh2": "2 B at 2.16 Å (87° apart), 2 Fe at 2.54 Å, 3 Rh (1 at 2.66 and 2 at 2.99 Å), 3 Ru (1 at 2.77, 1 at 2.91 and 1 at 2.93 Å) and 4 Ti (2 at 2.77 and 2 at 2.91 Å)", "B": "2 Ru at 2.13 Å, 4 Rh (2 at 2.16 and 2 at 2.21 Å) and 3 Ti (1 at 2.53, 1 at 2.75 and 1 at 2.88 Å)"}, "shortest_distances_of_other_pairs_Å": {"Fe–Fe": 2.99, "Ti–Fe": 3.35}, "lowest_mixture_of_other_formulas": [{"formula": "Ti2FeRu4RhB2", "space_group": "P2/m", "share_of_atoms": 0.491, "formation_energy_eV_per_atom": -0.581, "structure_is_from": "the Materials Project"}, {"formula": "Ti2Rh6B", "space_group": "Fm-3m", "share_of_atoms": 0.317, "formation_energy_eV_per_atom": -0.731, "structure_is_from": "the Materials Project"}, {"formula": "TiB2", "space_group": "P6/mmm", "share_of_atoms": 0.094, "formation_energy_eV_per_atom": -1.115, "structure_is_from": "the Materials Project"}, {"formula": "Fe9Rh7", "space_group": "Pm-3m", "share_of_atoms": 0.091, "formation_energy_eV_per_atom": -0.226, "structure_is_by_analogy": true}, {"formula": "RuB", "space_group": "P-6m2", "share_of_atoms": 0.007, "formation_energy_eV_per_atom": -0.356, "structure_is_by_analogy": true}], "energy_above_that_mixture_meV_per_atom": 20}, "measured": ["Measured on Ti2FeRu2Rh3B2 (P4/mbm): saturation moment per atom 0.22 μB (5 K, at 7 T)."], "notes_on_the_results": {"notes": ["The formation energy is relative to ω-Ti (lower in r²SCAN than its usual form), ferromagnetic bcc Fe, hcp Ru, fcc Rh and α-rhombohedral B.", "The magnetic order is undecided, since the lowest states are too close to rank with confidence.", "Its electrons could fill whole bands, but these overlap the next by at least 0.90 eV."]}, "run_times": {"relaxation_and_ground_state": ["The learned potential PET-OMat, first guess at the structure, which DFT may not use (20 atoms): 11 s on 4 vCPUs (AMD EPYC).", "r²SCAN single point, 3 runs (20 atoms): from 17 s (40 k-points, spin-polarised) to 81 s (352 k-points, spin-polarised) on 4 vCPUs, summing to 2.2 min.", "r²SCAN single point, 14 runs (spin-polarised): from 8 s (20 atoms, 126 k-points, light settings) to 3.6 min (80 atoms, 32 k-points, light settings) on 16 vCPUs, summing to 12 min.", "r²SCAN relaxation (20 atoms, 144 k-points, spin-polarised, 5 steps): 4 s on one H100 GPU.", "r²SCAN relaxation (40 atoms, 88 k-points, spin-polarised, 4 steps): 74 s on 16 vCPUs (Intel Xeon).", "r²SCAN single point with band energies (20 atoms, 352 k-points, bands at 183 k-points, spin-polarised): 34 s on 16 vCPUs (AMD EPYC).", "Together these used 3.9 vCPU-hours and 4 s of an H100."]}}